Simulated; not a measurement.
{"formula": "Ga2SbP", "space_group": "I-42d", "property": "band gap under pressure", "method": {"name": "r²SCAN, from cells of slightly less and more volume with the shape and atoms relaxed, at 0 K", "program": "dft", "known_error": "In our tests of r²SCAN on nine mostly stiff crystals without moments, the gap's dE/d ln V was on average 1.0 eV from the measured one and its dE/dP 7 meV per GPa, though a soft crystal's error per GPa can be many times that."}, "notes": ["The slopes leave out spin–orbit coupling, which can change them.", "The remaining notes are on the crystal's structure and ground state.", "The gap in r²SCAN is typically 20 to 30% too narrow, by our tests.", "With spin–orbit coupling a gap in r²SCAN is usually too narrow, so it needn't be nearer the real one than the gap without."], "caution": "Some of these results are doubtful; see the notes after them.", "structure": {"cell": {"a": 5.795, "c": 11.494}, "sites": [["Ga", "8d", 0.2872, 0.25, 0.125], ["Sb", "4a", 0, 0, 0], ["P", "4b", 0, 0, 0.5]], "relaxed_in": "r²SCAN", "starting_structure": "a calculated one from the Alexandria database"}, "values": {"gap_slope_with_pressure_meV_per_GPa": null, "gap_slope_with_log_volume_eV": null, "least_direct_gap_slope_with_log_volume_eV": -8.38, "hydrostatic_bulk_modulus_GPa": 68.2}, "ground_state": {"method": "r²SCAN", "program": "dft", "energy_above_hull_meV_per_atom": 37, "band_gap_eV": 1.23, "band_gap_with_spin_orbit_eV": 1.13, "magnetic_order": "none"}, "notes_on_the_results": {"notes": ["With 2% less and more volume (steps of 0.02 in ln V), and the shape and atoms relaxed, the pressure changes by +1.43 and −1.30 GPa, which is a bulk modulus of 68.2 GPa. Each 1% of volume changes a by 0.33% and c by 0.33%.", "The r²SCAN gap changes by +41 meV when squeezed and by −165 meV when stretched. Those make no single slope, as the bottom of the conduction bands moves to another k-point when squeezed. The squeezed side alone gives a dE/d ln V of −2.06 eV and the stretched side −8.27, and neither counts as a result.", "The least direct gap changes by +169 meV when squeezed and by −166 meV when stretched, so its dE/d ln V is −8.38 eV and its dE/dP is 122.9 meV per GPa."]}, "run_times": {"this_property": ["r²SCAN relaxation in a fixed cell, 5 runs (8 atoms, 200 k-points): from 12 s (1 step) to 23 s (3 steps) on 4 vCPUs (AMD EPYC), summing to 82 s.", "r²SCAN single point with band energies, 3 runs (8 atoms, 75 k-points): from 10 s to 11 s (both of those: bands at 37 k-points) on 4 vCPUs (AMD EPYC), summing to 32 s.", "Together these used 7.6 vCPU-minutes."]}}